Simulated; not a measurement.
{"formula": "Rb2CaBrCl3", "space_group": "Immm", "property": "spin–orbit splittings at the band edges", "method": {"name": "r²SCAN with spin–orbit coupling", "program": "dft", "known_error": "In our tests on 11 semiconductors with no atom heavier than tellurium, r²SCAN's split-off energies were typically 5% under the measured ones (in Carrier and Wei, arXiv:cond-mat/0403409), while its gaps are usually too narrow, and its spin splittings have had only one test against measurement (Sakano et al., arXiv:1205.3005)."}, "notes": ["The bands, and so the gap, were made self-consistent with spin–orbit coupling, with no atom moved.", "The crystal has an inversion, which with time reversal keeps every level twofold, so no band's spins are split.", "Coordinates of k are in the reciprocal axes of the conventional cell.", "The remaining notes are on the crystal's structure and ground state.", "The gap of a halide in r²SCAN+rVV10 is typically 25 to 35% too narrow, by our tests."], "structure": {"cell": {"a": 5.303, "b": 5.56, "c": 16.416}, "sites": [["Rb", "4i", 0, 0, 0.3573], ["Ca", "2a", 0, 0, 0], ["Br", "2d", 0.5, 0, 0.5], ["Cl", "2b", 0, 0.5, 0.5], ["Cl", "4i", 0, 0, 0.1642]], "relaxed_in": "r²SCAN+rVV10", "starting_structure": "a calculated one from the Alexandria database"}, "values": {"r²SCAN_gap_without_the_coupling_eV": 5.41, "r²SCAN_gap_with_the_coupling_eV": 5.39, "valence_top_at": "zone-boundary point k = (0.5, 0.5, 0)", "conduction_bottom_at": "Γ", "valence_spin_splitting_meV": 0, "valence_spin_splitting_coefficient_α_eV_Å": 0, "conduction_spin_splitting_meV": 0, "conduction_spin_splitting_coefficient_α_eV_Å": 0}, "ground_state": {"method": "r²SCAN+rVV10", "program": "dft", "energy_above_hull_meV_per_atom": 59, "magnetic_order": "none"}, "notes_on_the_results": {"notes": ["Without the coupling, neither edge is a threefold level that lies clear of the other bands, so no split-off energy is given."]}, "run_times": {"this_property": ["r²SCAN single point, 2 runs (7 atoms): 9 s (36 k-points) and 16 s (147 k-points) on 4 vCPUs (Intel Xeon).", "r²SCAN single point with band energies, 3 runs (7 atoms, 36 k-points): from 8 s (bands at 15 k-points) to 20 s (bands at 63 k-points) on 4 vCPUs (Intel Xeon), summing to 38 s.", "r²SCAN+SOC single point with band energies (7 atoms, 36 k-points, with a search for the band edges over many further k-points): 10 s on 16 vCPUs (Intel Xeon).", "Together these used 6.9 vCPU-minutes."]}}